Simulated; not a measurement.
{"series": "β-Hydride elimination from O2CH in MMe2(O2CH), in the gas", "what_changes": "the central atom, M", "about": "These values are gathered from the members' own records, and the series may have further members that aren't given here. A pair of members is compared in the methods that have both. The methods disagree on it if two put it in opposite orders, each by more than any stated margin, and it's otherwise too close to tell if one is within that margin. Signs are counted likewise. A percentage is null where the mean size is within the margin. Agreement between methods doesn't show that they're right.", "quantities": [{"quantity": "the reaction's enthalpy at 298 K, in kJ/mol", "methods_and_checks": ["Single points, in Gaussian bases, on PBE0-D3(BJ) structures, with shared vibrational and spin–orbit terms. CCSD(T) is in a triple-zeta basis, with MP2's correction to quadruple zeta. A member may never have been made. The check that follows covers only the members that are marked as within it. On 16 measured enthalpies of reductive elimination (of H2, CH4, SiH4 or a halogen, mostly from groups 13 and 14), ωB97M-V is off by a mean of 11 kJ/mol (3.7%), and passes the marks that were set beforehand."], "members": [{"member": "BMe2(O2CH)", "ωB97M-V": 80.5, "PBE0-D3(BJ)": 81.7, "r²SCAN-D4": 75.3, "ωB97M(2)": 75.8, "CCSD(T)": 79.3}, {"member": "AlMe2(O2CH)", "ωB97M-V": 188.8, "PBE0-D3(BJ)": 186.7, "r²SCAN-D4": 186.7, "ωB97M(2)": 181.7, "CCSD(T)": 188.2}, {"member": "GaMe2(O2CH)", "ωB97M-V": 113.4, "PBE0-D3(BJ)": 112.8, "r²SCAN-D4": 112.8, "ωB97M(2)": 111.9, "CCSD(T)": 115.6}, {"member": "InMe2(O2CH)", "ωB97M-V": 113.6, "PBE0-D3(BJ)": 112.3, "r²SCAN-D4": 115.4, "ωB97M(2)": 112.9, "CCSD(T)": 115.7}], "agreement": {"margin": 4.0, "all methods": {"on_each_member's_sign": {"agree": 4, "disagree": 0}, "on_each_pair's_order": {"agree": 5, "disagree": 0, "too_close_to_tell": 1}}, "PBE0-D3(BJ) against ωB97M-V": {"on_each_member's_sign": {"agree": 4, "disagree": 0}, "on_each_pair's_order": {"agree": 5, "disagree": 0, "too_close_to_tell": 1}, "mean_difference": -0.7, "mean_absolute_difference_as_percent_of_the_mean_size": 1.0, "mean_absolute_difference_in_changes_between_members_as_percent_of_their_mean_size": 3.3}, "r²SCAN-D4 against ωB97M-V": {"on_each_member's_sign": {"agree": 4, "disagree": 0}, "on_each_pair's_order": {"agree": 5, "disagree": 0, "too_close_to_tell": 1}, "mean_difference": -1.53, "mean_absolute_difference_as_percent_of_the_mean_size": 2.0, "mean_absolute_difference_in_changes_between_members_as_percent_of_their_mean_size": 6.9}, "ωB97M(2) against ωB97M-V": {"on_each_member's_sign": {"agree": 4, "disagree": 0}, "on_each_pair's_order": {"agree": 5, "disagree": 0, "too_close_to_tell": 1}, "mean_difference": -3.5, "mean_absolute_difference_as_percent_of_the_mean_size": 2.8, "mean_absolute_difference_in_changes_between_members_as_percent_of_their_mean_size": 6.9}, "CCSD(T) against ωB97M-V": {"on_each_member's_sign": {"agree": 4, "disagree": 0}, "on_each_pair's_order": {"agree": 5, "disagree": 0, "too_close_to_tell": 1}, "mean_difference": 0.625, "mean_absolute_difference_as_percent_of_the_mean_size": 1.2, "mean_absolute_difference_in_changes_between_members_as_percent_of_their_mean_size": 4.0}}}, {"quantity": "the saddle point's enthalpy over the separate reactants at 298 K, in kJ/mol", "methods_and_checks": ["Single points, in Gaussian bases, on PBE0-D3(BJ) structures, with shared vibrational and spin–orbit terms. CCSD(T) is in a triple-zeta basis, with MP2's correction to quadruple zeta. A member may never have been made. The check that follows covers only the members that are marked as within it. A check on 9 measured activation energies (of β-hydride elimination from alkyls of B, Al and Ga, and of the decay of SiH4, Si2H6 and GeH4) missed its marks, as only 5 gave a saddle in PBE0. With ωB97M-V added for such saddles, 9 of the same cases give one, and ωB97M-V is off by a mean of 10 kJ/mol (6.3%), and most on Si2H6, whose saddle lies under its products. Its changes between like molecules are 83% off, and too few are clear for a verdict."], "members": [{"member": "BMe2(O2CH)", "ωB97M-V": 143.7, "PBE0-D3(BJ)": 133.4, "r²SCAN-D4": 125.5, "ωB97M(2)": 143.7, "CCSD(T)": 147.5}, {"member": "AlMe2(O2CH)", "note": "In enthalpy the saddle lies below the separate products, so parting those takes more than this barrier.", "ωB97M-V": 186.5, "PBE0-D3(BJ)": 178.5, "r²SCAN-D4": 172.1, "ωB97M(2)": 184.8, "CCSD(T)": 190.8}, {"member": "GaMe2(O2CH)", "ωB97M-V": 152.9, "PBE0-D3(BJ)": 141.5, "r²SCAN-D4": 133.1, "ωB97M(2)": 154.7, "CCSD(T)": 157.7}, {"member": "InMe2(O2CH)", "ωB97M-V": 151.1, "PBE0-D3(BJ)": 139.2, "r²SCAN-D4": 132.7, "ωB97M(2)": 153.2, "CCSD(T)": 155.7}], "agreement": {"margin": 4.0, "all methods": {"on_each_member's_sign": {"agree": 4, "disagree": 0}, "on_each_pair's_order": {"agree": 5, "disagree": 0, "too_close_to_tell": 1}}, "PBE0-D3(BJ) against ωB97M-V": {"on_each_member's_sign": {"agree": 4, "disagree": 0}, "on_each_pair's_order": {"agree": 5, "disagree": 0, "too_close_to_tell": 1}, "mean_difference": -10.4, "mean_absolute_difference_as_percent_of_the_mean_size": 6.6, "mean_absolute_difference_in_changes_between_members_as_percent_of_their_mean_size": 9.8}, "r²SCAN-D4 against ωB97M-V": {"on_each_member's_sign": {"agree": 4, "disagree": 0}, "on_each_pair's_order": {"agree": 5, "disagree": 0, "too_close_to_tell": 1}, "mean_difference": -17.7, "mean_absolute_difference_as_percent_of_the_mean_size": 11.2, "mean_absolute_difference_in_changes_between_members_as_percent_of_their_mean_size": 12.6}, "ωB97M(2) against ωB97M-V": {"on_each_member's_sign": {"agree": 4, "disagree": 0}, "on_each_pair's_order": {"agree": 5, "disagree": 0, "too_close_to_tell": 1}, "mean_difference": 0.55, "mean_absolute_difference_as_percent_of_the_mean_size": 0.9, "mean_absolute_difference_in_changes_between_members_as_percent_of_their_mean_size": 10.1}, "CCSD(T) against ωB97M-V": {"on_each_member's_sign": {"agree": 4, "disagree": 0}, "on_each_pair's_order": {"agree": 5, "disagree": 0, "too_close_to_tell": 1}, "mean_difference": 4.38, "mean_absolute_difference_as_percent_of_the_mean_size": 2.8, "mean_absolute_difference_in_changes_between_members_as_percent_of_their_mean_size": 2.5}}}]}